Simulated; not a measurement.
{"formula": "Li10ZnP4S16", "space_group": "P1", "property": "Bader charges", "method": {"name": "r²SCAN, with Bader's analysis of the density", "program": "our DFT code", "known_error": "In our tests on over 100 crystals, our DFT code's and VASP's mean charges of an element differed by 0.01 e in the median, and by about 0.3 e at most, in perchlorates, where our DFT code's match a calculation with all the electrons."}, "notes": ["Sites are numbered by element in the order of the structure's list, and are given only where an element's atoms differ by 0.05 e or more.", "A Bader charge is not an oxidation state: in a salt it's usually smaller, and in an alloy it also counts how the atoms share the space.", "Our own script averages the atoms' charges, and gives any maximum of the density on a bond between two like atoms of a non-metal or metalloid to those atoms.", "The remaining notes are on the crystal's structure and ground state.", "The gap in r²SCAN is typically 20 to 30% too narrow, by our tests."], "values": {"mean_charges_e": {"Li": 0.89, "Zn": 0.97, "P": 1.62, "S": -1.02}, "charges_of_unlike_sites_e": {"P1": 1.59, "P2": 1.62, "P3": 1.64, "P4": 1.63, "S1": -1.07, "S2": -1.07, "S3": -1.09, "S4": -1.05, "S5": -0.95, "S6": -1.02, "S7": -1.08, "S8": -1.08, "S9": -0.9, "S10": -1.06, "S11": -1.04, "S12": -1.08, "S13": -0.99, "S14": -0.94, "S15": -1.08, "S16": -0.87}, "mean_basin_volumes_Å3": {"Li": 3.8, "Zn": 13.6, "P": 10.3, "S": 32.8}}, "structure": {"cell": {"a": 6.111, "b": 7.851, "c": 12.883, "alpha": 90.46, "beta": 90.34, "gamma": 90.16}, "sites": [["Li", "1a", 0, 0, 0], ["Li", "1a", 0.003, 0.0074, 0.5085], ["Li", "1a", 0.0069, 0.5173, 0.4992], ["Li", "1a", 0.012, 0.2605, 0.2693], ["Li", "1a", 0.0076, 0.233, 0.7641], ["Li", "1a", 0.4342, 0.9302, 0.8319], ["Li", "1a", 0.502, 0.5119, 0.1846], ["Li", "1a", 0.5077, 0.0179, 0.1819], ["Li", "1a", 0.5151, 0.7794, 0.4275], ["Li", "1a", 0.9965, 0.5163, 0.002], ["Zn", "1a", 0.5075, 0.4935, 0.6892], ["P", "1a", 0.0099, 0.7469, 0.7518], ["P", "1a", 0.5013, 0.2573, 0.438], ["P", "1a", 0.4979, 0.2733, 0.9345], ["P", "1a", 0.9992, 0.7634, 0.2559], ["S", "1a", 0.1059, 0.5463, 0.183], ["S", "1a", 0.1103, 0.9765, 0.1812], ["S", "1a", 0.1122, 0.7658, 0.4061], ["S", "1a", 0.116, 0.7526, 0.9011], ["S", "1a", 0.1204, 0.522, 0.6815], ["S", "1a", 0.15, 0.9514, 0.6829], ["S", "1a", 0.1607, 0.2609, 0.9379], ["S", "1a", 0.1659, 0.2591, 0.4416], ["S", "1a", 0.5964, 0.2484, 0.7793], ["S", "1a", 0.6062, 0.0494, 0.9965], ["S", "1a", 0.6021, 0.4901, 0.0008], ["S", "1a", 0.6092, 0.2669, 0.2877], ["S", "1a", 0.6111, 0.0563, 0.5189], ["S", "1a", 0.6094, 0.4821, 0.5114], ["S", "1a", 0.6639, 0.7658, 0.2536], ["S", "1a", 0.6771, 0.7539, 0.7247]], "relaxed_in": "r²SCAN", "starting_structure": "a calculated one from the Materials Project"}, "ground_state": {"method": "r²SCAN", "program": "our DFT code", "energy_above_hull_meV_per_atom": 11, "magnetic_order": "none"}, "run_times": {"this_property": ["Our DFT code, r²SCAN single point with Bader charges (31 atoms, 72 k-points): 32 s on 16 vCPUs (Intel Xeon)."]}}